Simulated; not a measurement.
{"formula": "InBS2", "space_group": "R-3m", "property": "effective masses", "method": {"name": "r²SCAN without spin–orbit coupling or phonons, as the bare bands' conductivity masses, averaged over each edge's carriers at 300 K", "program": "The DFT code and BoltzTraP2 26.3.1", "known_error": "In our tests against HSE06 with spin–orbit coupling, r²SCAN's mean masses were 8% off for the electrons of 12 semiconductors and 13% off for the holes of nine, which were mostly too light."}, "notes": ["A carrier's mass is the harmonic mean over directions.", "The distance to the next band is the least at one k-point, among the states within 0.1 eV of the edge.", "Spin–orbit coupling on its heavy atoms can change the masses markedly.", "Coordinates of k are in the reciprocal axes of the conventional cell.", "The remaining notes are on the crystal's structure and ground state.", "The gap in r²SCAN is typically 20 to 30% too narrow, by our tests."], "structure": {"cell": {"a": 9.951, "c": 17.533}, "sites": [["In", "18h", 0.1374, 0.8626, 0.0829], ["B", "18h", 0.1022, 0.8978, 0.2948], ["S", "18h", 0.1068, 0.8932, 0.7392], ["S", "18h", 0.1246, 0.8754, 0.4064]], "relaxed_in": "r²SCAN", "starting_structure": "a calculated one from the Alexandria database"}, "values": {"electron_mass_mₑ": 0.83, "electron_masses_by_direction_mₑ": {"in the ab plane": 0.99, "along c": 0.62}, "electron_density_of_states_mass_mₑ": 2.2, "effective_density_of_conduction_states_at_300_K_per_cm3": 8.3e+19, "conduction_bottom_at": "near k = (0.03, 0.2, 0.01)", "distance_to_the_next_conduction_band_eV": 0.1, "hole_mass_mₑ": 1.1, "hole_masses_by_direction_mₑ": {"in the ab plane": 0.81, "along c": 4.7}, "hole_density_of_states_mass_mₑ": 4.2, "effective_density_of_valence_states_at_300_K_per_cm3": 2.2e+20, "valence_top_at": "near k = (0, 0.4, 0.26)", "distance_to_the_next_valence_band_eV": 0.04}, "ground_state": {"method": "r²SCAN", "program": "dft", "energy_above_hull_meV_per_atom": 160, "magnetic_order": "none"}, "run_times": {"this_property": ["r²SCAN single point with band energies, 6 runs (24 atoms, 3×3×3 k-mesh): from 8 s (bands at 19 k-points) to 40 s (bands at 320 k-points) on 16 vCPUs (AMD EPYC), summing to 2.5 min.", "r²SCAN single point with band energies (24 atoms, 3×3×3 k-mesh, bands at 2 k-points): 9 s on 4 vCPUs (AMD EPYC).", "BoltzTraP2, band interpolation and Boltzmann transport (24 atoms, 7 bands, 414 irreducible k-points): 9 s on 4 vCPUs (AMD EPYC).", "Together these used 41 vCPU-minutes."]}}